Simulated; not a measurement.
{"material": "amorphous HfO₂", "defect": "F in place of O", "method": "These results are calculated by density functional theory, in the hybrid HSE06 unless a key names another functional. The film is modelled by 6 periodic cells, with no surface, which were chosen from 12 for a low energy and a wide gap. First the learned potential PET-MAD-S 1.6 quenched them from the melt at about 70 K/ps, with springs to keep hot anions from pairing. r²SCAN then aged each by keeping whichever of over 100 local disturbances lowered it, and r²SCAN+rVV10 relaxed it to zero stress. Plain r²SCAN then relaxed its atoms once more. Each site is a random O atom of a cell. The film only relaxes about the defect, and isn't melted or annealed with it, so an impurity that was there during growth may be bonded otherwise. Our plane-wave PAW DFT code relaxed each charge at fixed volume and spin, first in r²SCAN (500 eV) from distorted starts and from the neighbouring charges' structures, and then in HSE06 (450 eV) from the best of those, at Γ. Spin–orbit coupling and zero-point motion are left out. Charged cells have Kumagai and Oba's correction, and vertical levels that of Gake et al., both in our own code, with the film's dielectric constants from perturbation theory in r²SCAN, at Γ in one to three of its cells.", "known_error": "In our tests, mostly on vacancies, H and main-group guests in oxides and nitrides, a site's thermodynamic level in HSE06 moved by 0.05 eV in VASP at the same structures (root mean square), by 0.2 in a cell four times as large, and by 0.2 with 60% more starts, which moved a mean of six sites by 0.1. Most hardly moved, and a few by 1 eV or more. Those starts moved HSE06's vertical levels by 0.4 eV, and formation energies in both HSE06 and r²SCAN by 0.2, apart from two sites in Si₃N₄. Where we compared them, HSE06's gaps of such cells lay from about 1.5 eV under measured ones (SiO₂ and AlN) to about 1 over (Nb₂O₅), so whether a level near an edge is in a real film's gap isn't settled.", "check_against_measurements": "In HSE06, eleven vertical levels in amorphous oxides were 0.9 eV from measured absorption, photoemission and detrapping energies (root mean square), which misses our bar of 0.6, though an absorption also has the attraction that these leave out. The error in a change was 1.2 eV, against 2.1 for predicting none. HSE06's thermodynamic levels in two silicate glasses failed against redox potentials in melts: under 80% of pairs were in order, and changes were worse than predicting none. A melt compensates each charge and these cells don't, and the errors follow the defect's charge, by about 1 eV for each unit.", "definitions": "A level is the Fermi level at which two relaxed charges are equal in energy, whatever barrier lies between them. A vertical level keeps the atoms of its first charge, and has no attraction between electron and hole. Each method's edges are its own highest filled and lowest empty levels of the same cell with nothing added. They can be tail states, and they and the film's own traps can lie on the miscoordinated atoms that a fast quench leaves. U is the level at which a charge gains an electron less that at which it loses one. It is given only at sites where every carrier is on or beside the defect, so its mean needn't be the difference of the mean levels. A carrier counts as spread if under about half of it lies in a sphere of 15 atoms' volume. So small a cell can't hold a shallow, hydrogen-like state. A state with no unpaired electron is spin-restricted. Each method has its own state of each charge, which is the lowest that it found, except that one with a spread carrier has to be 0.7 eV lower to count, and one with a carrier trapped elsewhere 0.5 eV. Charges that weren't tried can be lower, as the film itself can trap further carriers. A bond is any contact within 0.45 Å of the covalent radii's sum that no third atom bridges at over 80°. Formation energies have the Fermi level at the method's own valence edge, and exchange atoms with F₂ molecules and O₂ molecules. They leave out what the glass itself gained, where undoing the defect shows a gain. An atom's spin or share is that in its Voronoi cell.", "charges_tried": ["+1", "0", "−1"], "site": "2 of 6", "place_angstrom": [3.22, 0.0, 0.67], "bonds_of_the_O_that_was_there_in_r2scan": "Hf at 2.00, Hf at 2.04, Hf at 2.49 Å", "the_host_cells_atoms_by_number_of_bonds_in_r2scan": {"Hf": {"6": 9, "7": 20, "8": 6, "9": 1}, "O": {"2": 1, "3": 37, "4": 32, "5": 2}}, "structure_before_relaxing_made_from_the_r2scan_host": {"lattice_angstrom": [[10.716, 0.198, -0.135], [0.195, 10.856, 0.181], [-0.131, 0.181, 10.721]], "positions_angstrom": {"Hf1": [1.67, 3.96, 5.41], "Hf2": [6.84, 9.04, 3.73], "Hf3": [1.4, 0.49, 5.13], "Hf4": [10.37, 1.7, 2.47], "Hf5": [6.75, 5.89, 2.44], "Hf6": [5.94, 1.47, 8.75], "Hf7": [9.3, 11.17, 10.78], "Hf8": [10.06, 5.91, 7.61], "Hf9": [9.34, 3.9, 4.69], "Hf10": [2.89, 4.46, 9.14], "Hf11": [5.9, 4.32, 7.35], "Hf12": [5.94, 4.17, 10.67], "Hf13": [2.96, 1.64, 7.52], "Hf14": [10.06, 9.2, 4.92], "Hf15": [5.26, 6.97, 9.06], "Hf16": [3.14, 9.58, 9.57], "Hf17": [7.66, 6.71, 5.67], "Hf18": [6.6, 9.41, 0.5], "Hf19": [2.44, 4.19, 1.81], "Hf20": [4.82, 9.37, 6.46], "Hf21": [9.97, 4.2, 0.06], "Hf22": [1.61, 8.99, 2.24], "Hf23": [10.19, 6.52, 2.88], "Hf24": [7.77, 9.19, 8.01], "Hf25": [6.88, 1.93, 2.2], "Hf26": [0.23, 10.12, 8.13], "Hf27": [4.4, 6.13, 4.87], "Hf28": [4.11, 7.13, 1.28], "Hf29": [2.0, 7.46, 6.84], "Hf30": [1.72, 1.21, 0.14], "Hf31": [8.98, 7.84, 10.76], "Hf32": [9.47, 2.66, 7.6], "Hf33": [4.57, 2.64, 4.63], "Hf34": [1.31, 6.86, 10.36], "Hf35": [4.22, 10.75, 2.73], "Hf36": [7.54, 0.67, 5.51], "O37": [5.91, 6.32, 6.53], "O38": [1.08, 9.46, 6.24], "O39": [8.3, 10.36, 4.19], "O40": [10.89, 7.74, 1.1], "O41": [1.42, 5.94, 8.25], "O42": [3.9, 3.96, 0.49], "O43": [8.36, 4.91, 6.44], "O44": [4.77, 8.72, 10.52], "O45": [1.63, 2.27, 1.87], "O46": [2.92, 12.92, 5.52], "O47": [9.86, 4.17, 8.78], "O48": [5.77, 6.01, 0.48], "O49": [3.08, 4.05, 3.8], "O50": [10.38, 2.18, 0.23], "O51": [2.34, 2.45, 9.4], "O52": [8.77, 2.79, 3.06], "O53": [10.02, 6.48, 9.68], "O54": [5.26, 10.09, 4.49], "O55": [4.22, 5.5, 7.98], "O56": [8.57, 6.46, 1.55], "O57": [6.48, 1.84, 4.32], "O58": [3.57, 8.38, 7.98], "O59": [6.67, 10.97, 7.29], "O60": [7.33, 10.84, 9.79], "O61": [0.13, 5.08, 4.43], "O62": [7.0, 8.8, 5.87], "O63": [0.42, 2.4, 4.34], "O64": [8.83, 2.14, 5.75], "O65": [1.35, 4.74, 10.56], "O66": [10.68, 10.97, 4.02], "O67": [6.36, 8.0, 1.96], "O68": [7.37, 2.75, 7.96], "O69": [8.59, 9.35, 1.06], "O70": [3.64, 8.67, 2.54], "O71": [2.53, 3.62, 7.25], "O72": [4.54, 1.8, 2.78], "O73": [8.55, 0.98, 1.52], "O74": [10.65, 4.05, 6.44], "O75": [2.51, 5.83, 5.66], "O76": [6.55, 5.36, 8.98], "O77": [4.63, 5.95, 2.85], "O78": [8.79, 7.82, 4.11], "O79": [1.26, 8.44, 8.75], "O80": [4.18, 0.38, 8.78], "O81": [0.54, 10.55, 1.32], "O82": [3.32, 10.74, 6.54], "O83": [2.19, -0.24, 3.37], "O84": [8.21, 5.38, 3.88], "O85": [5.37, 4.34, 5.25], "O86": [2.31, 6.24, 1.68], "O87": [6.34, 3.89, 2.11], "O88": [6.27, 7.04, 4.18], "O89": [4.9, 2.24, 6.76], "O90": [5.87, 8.63, 8.04], "O91": [10.81, 4.87, 1.8], "O92": [6.27, 1.91, 0.17], "O93": [0.72, 1.14, 7.0], "O94": [8.09, 4.01, 0.23], "O95": [6.27, 10.57, 2.16], "O96": [10.72, 7.36, 6.23], "O97": [2.37, 8.43, 0.4], "O98": [3.75, 7.97, 5.53], "O99": [9.25, 10.14, 6.7], "O100": [8.51, 7.34, 7.49], "O101": [0.61, 8.02, 3.7], "O102": [9.55, 9.42, 9.36], "O103": [4.92, 3.32, 8.99], "O104": [7.22, 8.08, 9.89], "O105": [3.35, 6.57, 10.04], "O106": [1.63, 10.9, 9.43], "O107": [9.58, 1.03, 8.72], "F108": [3.22, 0.0, 0.67]}}, "gap_in_hse06_ev": 5.43, "gap_in_r2scan_ev": 4.33, "levels": [{"charges": "+1/0", "above_valence_edge_in_hse06_ev": 4.23, "below_conduction_edge_in_hse06_ev": 1.2, "above_valence_edge_in_r2scan_ev": 3.54, "notes_on_hse06": ["Here a carrier lies mainly on the film's atoms beyond the defect's first neighbours at charge 0, in a trap that the film has anyway or that the defect made."]}, {"charges": "0/−1", "above_valence_edge_in_hse06_ev": 4.28, "below_conduction_edge_in_hse06_ev": 1.15, "above_valence_edge_in_r2scan_ev": 3.53, "notes_on_hse06": ["Here a carrier lies mainly on the film's atoms beyond the defect's first neighbours at charge 0, in a trap that the film has anyway or that the defect made."]}], "states_in_hse06": [{"charge": "+1", "unpaired_electrons": 0, "lowest_of_the_charges_tried_at_fermi_levels": "below 4.23 eV", "formation_energy_in_hse06_ev": -3.41, "formation_energy_in_r2scan_ev": -2.62, "correction_included_in_hse06_ev": 0.08, "bonds_of_the_added_F": "Hf at 2.13, Hf at 2.17 Å", "unpaired_electrons_tried_in_either_method": [0], "starts": {"HSE06": 2, "r²SCAN": 8}, "largest_force_ev_per_angstrom": 0.023, "relaxed_positions_of_atoms_that_moved_over_0.15_angstrom": {"Hf16": [3.15, 9.49, 9.44], "Hf30": [1.54, 1.3, 0.08], "Hf35": [4.27, 10.71, 2.88], "F108": [3.22, 0.17, 0.73]}}, {"charge": "0", "unpaired_electrons": 1, "carriers": "some trapped elsewhere in the film", "lowest_of_the_charges_tried_at_fermi_levels": "above 4.23 eV and below 4.28 eV", "formation_energy_in_hse06_ev": 0.82, "formation_energy_in_r2scan_ev": 0.92, "bonds_of_the_added_F": "Hf at 2.18, Hf at 2.26, Hf at 2.68 Å", "atoms_with_most_spin": [{"atom": "Hf35", "spin": 0.3, "from_the_added_atom_angstrom": 2.3, "bonds": "O at 2.01, O at 2.08, O at 2.08, O at 2.11, O at 2.15, F at 2.26 Å"}, {"atom": "Hf18", "spin": 0.29, "from_the_added_atom_angstrom": 3.7, "bonds": "O at 1.99, O at 2.04, O at 2.09, O at 2.10, O at 2.12, O at 2.29 Å"}], "other_minima": [{"uncorrected_energy_over_this_in_hse06_ev": 0.34, "unpaired_electrons": 1}, {"uncorrected_energy_over_this_in_hse06_ev": 0.81, "unpaired_electrons": 1, "carriers": "on or beside the defect"}], "unpaired_electrons_tried_in_either_method": [1], "starts": {"HSE06": 4, "r²SCAN": 13}, "largest_force_ev_per_angstrom": 0.043, "relaxed_positions_of_atoms_that_moved_over_0.15_angstrom": {"Hf5": [6.85, 5.81, 2.29], "Hf6": [5.97, 1.36, 8.57], "Hf7": [8.78, 11.55, 10.77], "Hf9": [9.51, 3.93, 4.66], "Hf10": [2.76, 4.5, 9.21], "Hf11": [5.2, 4.28, 7.3], "Hf15": [5.33, 6.88, 9.23], "Hf18": [6.47, 9.41, 0.58], "Hf21": [9.82, 4.39, 0.08], "Hf22": [1.51, 9.15, 2.29], "Hf25": [6.98, 1.88, 2.45], "Hf27": [4.53, 6.22, 4.79], "Hf30": [1.17, 1.23, -0.12], "Hf31": [9.0, 8.06, 10.79], "Hf32": [9.81, 2.57, 7.57], "Hf33": [4.51, 2.48, 4.56], "Hf35": [4.36, 10.61, 2.68], "Hf36": [7.64, 0.85, 5.79], "O37": [5.94, 6.04, 6.4], "O39": [8.3, 10.41, 4.47], "O43": [8.68, 4.97, 6.32], "O45": [1.47, 2.28, 1.62], "O47": [9.69, 4.16, 8.78], "O49": [2.97, 3.81, 3.64], "O50": [10.01, 2.36, 0.33], "O51": [1.98, 2.57, 9.24], "O55": [4.05, 5.72, 8.05], "O56": [8.57, 6.8, 1.68], "O58": [3.45, 8.55, 7.87], "O59": [6.5, 10.75, 7.17], "O60": [7.15, 10.66, 9.66], "O62": [6.96, 8.63, 5.88], "O64": [9.09, 2.22, 5.72], "O68": [7.76, 1.96, 7.78], "O69": [8.51, 9.55, 0.97], "O71": [3.0, 3.68, 7.25], "O72": [4.66, 1.69, 2.71], "O73": [8.61, 0.89, 1.79], "O74": [10.93, 4.03, 6.53], "O76": [6.33, 5.1, 8.92], "O83": [2.25, -0.1, 3.3], "O85": [5.02, 4.24, 5.2], "O87": [6.29, 3.75, 2.09], "O88": [6.39, 6.97, 4.1], "O90": [5.81, 8.39, 8.0], "O92": [6.93, 1.87, -0.04], "O94": [7.95, 4.57, 0.47], "O95": [6.48, 10.61, 2.3], "O99": [9.24, 10.22, 6.83], "O103": [4.88, 3.08, 9.06], "O106": [1.84, 10.92, 9.26], "O107": [10.04, 1.12, 9.08], "F108": [2.94, 0.22, 0.66]}}, {"charge": "−1", "unpaired_electrons": 0, "carriers": "on or beside the defect", "lowest_of_the_charges_tried_at_fermi_levels": "above 4.28 eV", "formation_energy_in_hse06_ev": 5.1, "formation_energy_in_r2scan_ev": 4.45, "correction_included_in_hse06_ev": 0.04, "bonds_of_the_added_F": "Hf at 2.16, Hf at 2.29, Hf at 2.33 Å", "other_minima": [{"uncorrected_energy_over_this_in_hse06_ev": 0.66, "unpaired_electrons": 2, "carriers": "some trapped elsewhere in the film"}], "unpaired_electrons_tried_in_either_method": [0, 2], "starts": {"HSE06": 2, "r²SCAN": 22}, "largest_force_ev_per_angstrom": 0.015, "relaxed_positions_of_atoms_that_moved_over_0.15_angstrom": {"Hf1": [1.81, 4.08, 5.35], "Hf5": [6.84, 5.81, 2.3], "Hf6": [5.99, 1.42, 8.61], "Hf7": [8.78, 11.48, 10.74], "Hf9": [9.52, 3.93, 4.65], "Hf10": [2.78, 4.49, 9.24], "Hf11": [5.17, 4.31, 7.29], "Hf12": [5.88, 4.03, 10.71], "Hf15": [5.32, 6.86, 9.22], "Hf16": [3.45, 9.81, 9.87], "Hf18": [6.44, 9.36, 0.6], "Hf19": [2.27, 4.12, 1.74], "Hf21": [9.79, 4.39, 0.05], "Hf22": [1.49, 9.13, 2.24], "Hf25": [6.95, 1.85, 2.46], "Hf26": [0.28, 10.03, 8.26], "Hf27": [4.53, 6.27, 4.84], "Hf29": [2.09, 7.46, 6.99], "Hf30": [1.09, 1.25, -0.15], "Hf31": [9.0, 8.06, 10.77], "Hf32": [9.83, 2.58, 7.55], "Hf33": [4.5, 2.51, 4.54], "Hf35": [4.37, 10.57, 2.63], "Hf36": [7.65, 0.85, 5.8], "O37": [5.97, 6.03, 6.41], "O39": [8.29, 10.42, 4.48], "O43": [8.72, 4.99, 6.31], "O44": [4.8, 8.42, 10.49], "O45": [1.4, 2.27, 1.61], "O47": [9.69, 4.16, 8.75], "O49": [2.96, 3.81, 3.61], "O50": [9.96, 2.36, 0.31], "O51": [1.95, 2.55, 9.21], "O54": [5.23, 9.94, 4.46], "O55": [4.02, 5.79, 8.0], "O56": [8.55, 6.82, 1.68], "O57": [6.52, 1.87, 4.47], "O58": [3.37, 8.78, 8.09], "O59": [6.49, 10.78, 7.19], "O60": [7.11, 10.65, 9.66], "O61": [0.28, 5.1, 4.39], "O62": [6.97, 8.64, 5.92], "O64": [9.09, 2.21, 5.71], "O67": [6.2, 8.0, 2.03], "O68": [7.77, 1.98, 7.77], "O69": [8.5, 9.53, 0.99], "O70": [3.47, 8.64, 2.62], "O71": [3.0, 3.73, 7.24], "O72": [4.66, 1.66, 2.72], "O73": [8.57, 0.89, 1.76], "O74": [10.95, 4.02, 6.5], "O76": [6.31, 5.08, 8.93], "O79": [0.99, 8.23, 8.78], "O81": [0.4, 10.66, 1.29], "O82": [3.37, 10.86, 6.39], "O83": [2.23, -0.1, 3.26], "O84": [8.34, 5.38, 3.78], "O85": [4.97, 4.28, 5.19], "O87": [6.27, 3.73, 2.12], "O88": [6.4, 6.98, 4.13], "O90": [5.78, 8.4, 8.01], "O91": [10.68, 4.95, 1.77], "O92": [6.91, 1.89, -0.11], "O94": [7.92, 4.57, 0.49], "O95": [6.48, 10.58, 2.34], "O98": [3.8, 7.97, 5.7], "O99": [9.24, 10.22, 6.85], "O102": [9.41, 9.54, 9.34], "O103": [4.82, 3.14, 9.07], "O106": [1.77, 10.82, 9.38], "O107": [10.03, 1.14, 9.05], "F108": [2.83, 0.26, 0.67]}}]}